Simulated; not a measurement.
{"formula": "RaFe2S4", "space_group": "I4/m", "property": "electric field gradients and quadrupole couplings", "method": {"name": "r²SCAN", "program": "dft", "known_error": "In our tests on 74 crystals, none a known magnet or with a U, 83 quadrupole couplings lay typically 10% from the measured ones, but small ones can be far off, and in four salts with nearly degenerate d orbitals Fe's Mössbauer splittings were mostly 1.6 to 3 times too large."}, "notes": ["The gradients are for atoms at rest. Vzz is the tensor's principal value of largest size. A coupling is the size of eQVzz/h, for the isotope's tabulated quadrupole moment Q (Stone, IAEA, INDC(NDS)-0833, 2021).", "We haven't compared a gradient at Ra with measurement, so the known error doesn't cover it.", "The gradients are those of the magnetic state, whose order, uneven filling of the orbitals or slight distortion can give a site a gradient or an asymmetry that the structure's symmetry forbids. Where it makes a site's atoms differ, the largest is given. An NQR line leaves out the hyperfine field of that order, which would split it.", "The values leave out spin–orbit coupling.", "The remaining notes are on the crystal's structure and ground state.", "Nearly all the compounds of Ra from which the hull is built are copies of like elements' compounds, so a missing competing phase is likelier than usual.", "r²SCAN can choose the wrong magnetic order, or give one to a crystal that really has none."], "caution": "The crystal's structure or ground state is in some doubt; see the notes after the results.", "structure": {"cell": {"a": 7.871, "c": 5.35}, "sites": [["Ra", "2a", 0, 0, 0], ["Fe", "4d", 0, 0.5, 0.25], ["S", "8h", 0.1944, 0.3861, 0]], "relaxed_in": "r²SCAN", "starting_structure": "a guess, made by putting other elements into another crystal's structure, with its cell estimated from like compounds, by learned potentials and a fit to DFT's volumes"}, "values": {"sites": {"Ra": {"Vzz_1e21_V_per_m2": 13.6, "asymmetry": 0.0}, "Fe": {"Vzz_1e21_V_per_m2": -2.41, "asymmetry": 0.0}, "S": {"Vzz_1e21_V_per_m2": -4.9, "asymmetry": 0.18, "Vzz_axis": "at right angles to c", "isotope": "33S", "quadrupole_coupling_size_MHz": 8.23, "highest_NQR_line_MHz": 4.14}}}, "ground_state": {"method": "r²SCAN", "program": "dft", "energy_above_hull_meV_per_atom": 0, "magnetic_order": "antiferromagnetic"}, "notes_on_the_results": {"notes": ["By Löwdin's projections, S's p orbital along the axis of Vzz holds 1.67 electrons, and the two across it 1.54 each on average. These counts move charge from anions to cations, so they compare only between sites with like neighbours, and to about 0.03 electron. In our tests an imbalance of under 0.2 electron followed the gradient poorly.", "The remaining notes are on the crystal's structure and ground state.", "Without a U, the gap in r²SCAN of a compound with moments on an open d shell can be several times too narrow."]}, "run_times": {"this_property": ["r²SCAN single point with electric field gradients (7 atoms, 256 k-points, spin-polarised): 30 s on 4 vCPUs (AMD EPYC).", "r²SCAN single point (7 atoms, 256 k-points, spin-polarised): 38 s on 4 vCPUs (AMD EPYC).", "Together these used 4.5 vCPU-minutes."]}}